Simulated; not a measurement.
{"film": "amorphous InGaZnO₄ (cooled at 3 K/ps)", "defect": "one added H", "method": "Plane-wave PAW DFT in VASP 6.6.1, with the potentials In_d, Ga_d_GW, Zn, O and H, at 450 eV, in a periodic amorphous cell of about 72 metal atoms, made self-consistent at the one k-point (¼, ¼, ¼). Each run begins with a rough one in PBEsol, which in a charged cell gives a BRMIX warning, as it starts from neutral atoms. Every run is a single point at a structure that r²SCAN relaxed in our DFT code, in a cell that a learned potential had quenched. A defect's structure is a minimum from a search about one site. It needn't be the lowest there, nor its charge the stable one. The cell has one defect for about 100 O, and a uniform background cancels any charge. Its O are matched to the perfect film's by the least movement, which also names any vacant site, and a distance from the defect is from the nearest of that site and its H. r²SCAN and LAK are meta-GGAs, and HSE06 is a screened hybrid. A quadrupole coupling, as NMR sees it, is C_Q = eQV_zz/h, where V_zz is the largest principal value in size of the electric field gradient at the nucleus, with the atoms at rest and no spin. η is that tensor's asymmetry, from 0 to 1, and near 1 the sign of C_Q means little. Q is 2.85783 for ²H, −25.58 for ¹⁷O, 772 for ¹¹⁵In, 107 for ⁷¹Ga and 122 for ⁶⁷Zn, in mb (Pyykkö, Mol. Phys. 116, 1328, 2018), the last good to 8%. The cores are frozen, so their polarisation is left out. The atoms described are any H, any hydroxyl's O, the nearest metal to any H on metal and, where electrons are trapped, the nearby metal or pair of metals whose spheres gain most s electrons in r²SCAN. Beside an H, those must also match the metals that hold the electrons in our DFT code. If that leaves no O or no metal, the most changed one is added, which is that within 4 Å whose 1s level the defect moves most, up or down. In, Ga and Zn count as bonded to O within 2.65, 2.35 and 2.5 Å, and to H within 2.45, 2.2 and 2.25, and H to O within 1.3.", "film's_making": "The film is modelled by 8 cubic, periodic and stoichiometric cells of 168 atoms, with no surface and no hydrogen of their own. A learned potential cooled each from a melt, at 3 K/ps from 1,900 to 700 K, at no pressure. r²SCAN relaxed the cells to zero pressure, though a cube keeps a shear stress of about 1 GPa, and aged them: it put a vacancy (neutral, and +2) or a proton at each O, or a hydride beside each metal atom, relaxed, undid that and relaxed again, and kept any form that was over 0.04 eV lower with no O–O or metal–metal bond. A wider search can still find lower ones. A sputtered or ALD film isn't made so, and its structure may differ.", "known_errors": "Against PySCF's r²SCAN with all electrons in 11 small molecules, the gradients at In, Ga and Zn were on average 10 to 12% too small with the usual potentials, and 2 to 4% with semicore ones, which free the next s and p shells. With either they were about 4% too small at O, and 3% too large at H. In four cells of amorphous InGaZnO₄, semicore potentials raised In's by 10%, Ga's by 9% and Zn's by 4%. No value here is corrected for that. In five defects' cells with the usual potentials, a cutoff of 600 eV or four k-points moved an element's in r²SCAN by under 1% on average. No larger cell was tried, and no second code has repeated a film.", "lab_check": "Against seven measured couplings of Zn, Ga and O in crystalline oxides and hydroxides, r²SCAN's median miss was 20%, which misses our bar of 15%, LAK's 20% and HSE06's 18%. r²SCAN's were 20 to 26% too small at three Ga, 43% at the one Zn, and up to 17% too large at three O. With semicore potentials, which we tried afterwards, its median miss was 18%. We found none at In or H, or in a film.", "series": "Quadrupole couplings: added H atoms in amorphous InGaZnO₄ (cooled at 3 K/ps)", "cell": {"name": "cell 8, site 166", "atoms_with_no_defect": "In24 Ga24 Zn24 O96", "side_Å": 12.8, "film's_density_g/cm³": 5.88}, "charge": "+1", "hydrogen_is": "a hydroxyl", "atoms_within_4_Å_of_the_defect_or_described_below,_by_their_numbers_in_this_cell,_xyz_in_Å": "H 168: 0.00 0.00 0.00; O 153: 0.37 -0.92 0.03; O 166: -0.44 1.63 -0.22; Ga 34: 1.94 -0.77 1.05; In 12: -2.37 0.88 -0.30; O 127: 1.75 0.80 1.95; O 137: -2.43 -1.27 -0.02; In 6: -0.84 -2.66 0.56; O 146: -1.50 -0.55 -2.60; In 16: 1.05 2.50 -1.55; Zn 50: -0.03 -1.73 -2.68; O 151: 3.09 -1.23 -0.39; O 139: -1.30 0.50 3.09; Ga 27: 0.35 1.18 3.21; O 165: 2.81 2.11 -0.16; Zn 67: 2.73 -0.49 -2.20; Ga 37: 1.96 2.69 1.44; O 98: 1.90 -2.17 2.23; In 8: -1.04 3.37 1.09; O 80: -1.10 -3.13 -1.65; O 113: 2.25 1.28 -2.89; O 157: -2.86 2.28 1.30; O 155: -0.37 2.26 -3.19; O 88: 0.39 2.92 2.60; O 77: 0.92 -3.83 -0.08; O 107: 1.83 -2.15 -2.76; O 130: 0.95 3.86 0.22", "nuclei": [{"nucleus": "²H of atom 168", "is": "a hydroxyl's H", "neighbours_(and_how_many_O_each_metal_has)": "nearest O at 0.997 and 1.70 Å; its O has Ga at 1.88 Å (4 O), In at 2.18 Å (6 O)", "C_Q_MHz": {"r²SCAN": 0.201, "LAK": 0.199, "HSE06": 0.202}, "η": {"r²SCAN": 0.1, "LAK": 0.1, "HSE06": 0.1}}, {"nucleus": "¹⁷O of atom 153", "is": "a hydroxyl's O", "neighbours_(and_how_many_O_each_metal_has)": "Ga at 1.88 Å (4 O), In at 2.18 Å (6 O); H at 0.997 Å", "from_the_defect_Å": 1.0, "in_the_perfect_film": "Ga at 1.85 Å (4 O), In at 2.12 Å (6 O), Zn at 2.13 Å (4 O), In at 2.52 Å (6 O)", "moved_from_there_Å": 0.28, "in_the_perfect_film_in_r²SCAN": {"C_Q_MHz": 3.21, "η": 0.33}, "C_Q_MHz": {"r²SCAN": -4.82, "LAK": -4.98, "HSE06": -4.89}, "η": {"r²SCAN": 0.93, "LAK": 0.8, "HSE06": 0.98}}, {"nucleus": "¹¹⁵In of atom 16", "is": "the most changed metal within 4 Å", "neighbours": "O at 2.17, 2.17, 2.19, 2.24, 2.28 and 2.31 Å; nearest metal Ga at 3.14 Å", "from_the_defect_Å": 3.12, "in_the_perfect_film": "O at 2.09, 2.18, 2.22, 2.25, 2.25 and 2.29 Å; nearest metal Ga at 3.10 Å", "moved_from_there_Å": 0.17, "in_the_perfect_film_in_r²SCAN": {"C_Q_MHz": 121, "η": 0.77}, "C_Q_MHz": {"r²SCAN": 147, "LAK": 144, "HSE06": 155}, "η": {"r²SCAN": 0.81, "LAK": 0.82, "HSE06": 0.82}}], "other_atoms_within_4_Å": {"columns": "the atom (and its neighbours), its distance from the defect in Å, C_Q in MHz in the perfect film in r²SCAN, the same here in r²SCAN, LAK and HSE06, and η here in r²SCAN", "rows": ["O 166 (In3) 1.70 4.74 -4.17 -3.89 -4.40 0.80", "Ga 34 (4 O) 2.34 13.2 16.0 16.2 16.7 0.48", "In 12 (5 O, was 6 O) 2.54 -365 -128 -126 -136 0.60", "O 127 (Ga3) 2.74 5.49 5.31 5.00 5.48 0.59", "O 137 (In3Ga) 2.74 2.31 -1.74 -1.67 -1.83 0.80", "In 6 (6 O) 2.85 -267 184 183 194 0.73", "O 146 (InGaZn, was In2GaZn) 3.06 2.30 3.75 3.54 3.91 0.50", "Zn 50 (4 O) 3.19 -26.8 -30.7 -31.0 -32.5 0.30", "O 151 (InGa2Zn) 3.35 -2.02 1.91 -1.78 2.02 0.92", "O 139 (InGaZn) 3.39 -4.71 -4.70 -4.43 -4.90 0.71", "Ga 27 (4 O) 3.44 -20.2 -21.9 -22.1 -23.1 0.94", "O 165 (InGa2) 3.52 4.98 4.96 4.59 5.19 0.60", "Zn 67 (4 O) 3.54 -16.7 -16.3 -16.6 -17.2 0.35", "Ga 37 (5 O) 3.63 -12.1 -12.4 -12.4 -12.9 0.13", "O 98 (InGaZn2) 3.64 2.76 -2.93 -2.77 -3.08 0.97", "In 8 (6 O) 3.70 135 114 112 120 0.62", "O 80 (In2GaZn) 3.70 -3.83 -3.71 -3.50 -3.86 0.44", "O 113 (In2Zn2) 3.88 1.10 1.18 1.12 1.24 0.53", "O 157 (In2Zn2) 3.89 2.21 -1.86 -1.69 2.03 0.97", "O 155 (InGa2Zn) 3.93 4.56 4.87 4.68 5.01 0.38", "O 88 (InGa2) 3.93 2.46 2.42 2.21 2.55 0.13", "O 77 (In3Ga) 3.94 3.19 2.85 2.65 3.01 0.48", "O 107 (In2Zn2) 3.94 -1.79 1.92 1.82 1.99 0.70", "O 130 (In2Ga2) 3.98 -2.12 -2.16 -2.03 -2.23 0.83"]}, "run_times": ["r²SCAN ground state, with core levels and field gradients, in VASP, 2 runs (168 to 169 atoms): 729 to 799 s each on 16 vCPUs (AMD EPYC).", "LAK ground state, with core levels and field gradients, in VASP (169 atoms): 1,214 s on 16 vCPUs (AMD EPYC).", "HSE06 ground state, with core levels and field gradients, in VASP (169 atoms): 2,907 s on 16 vCPUs (Intel Xeon)."]}